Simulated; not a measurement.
{"formula": "CsScV2S7", "space_group": "C2", "property": "refractive index and optical absorption", "method": {"name": "r²SCAN+rVV10 by independent particles, moved to HSE06's gap, without excitons, local fields, phonons or spin–orbit coupling", "program": "dft", "known_error": "In our tests on 54 crystals with direct gaps over 1.2 eV, it missed the refractive index measured below the gap by 3% on average, while Abbe numbers were about a quarter too high, and absorption near the edge was often only half the measured."}, "notes": ["The onsets share the error of HSE06's gap. We have no test on such crystals, and in our tests on other compounds of early transition metals HSE06 was usually wider than the measured gap, mostly an edge of absorption, by 0.4 to 1.0 eV.", "The remaining notes are on the crystal's structure and ground state.", "The gap in r²SCAN+rVV10 is typically 20 to 30% too narrow, by our tests."], "structure": {"cell": {"a": 8.992, "b": 9.688, "c": 6.654, "beta": 99.18}, "sites": [["Cs", "2a", 0, 0, 0], ["Sc", "2b", 0, 0.6105, 0.5], ["V", "4c", 0.1885, 0.2497, 0.5829], ["S", "2b", 0, 0.0995, 0.5], ["S", "4c", 0.1246, 0.4241, 0.7452], ["S", "4c", 0.1563, 0.6383, 0.2081], ["S", "4c", 0.201, 0.7841, 0.6716]], "relaxed_in": "r²SCAN+rVV10", "starting_structure": "a calculated one from the Open Quantum Materials Database"}, "values": {"refractive_index_at_long_wavelengths": 2.55, "electronic_permittivity": 6.49, "refractive_index_at_589_nm": 2.95, "refractive_index_at_589_nm_by_polarisation": {"nearly perpendicular to the ab plane": 2.73, "along b": 2.95, "at 5° from a": 3.14}, "birefringence_at_long_wavelengths": 0.192, "birefringence_at_589_nm": 0.408, "abbe_number": null, "onset_of_direct_absorption_at_1_per_μm_eV": 2.42, "onset_above_band_gap_eV": 0.28, "onset_of_direct_absorption_at_10_per_μm_eV": 2.54, "direct_absorption_at_589_nm_per_μm": 0, "efficiency_of_an_ideal_solar_cell_0.5_μm_thick_by_direct_absorption_percent": 12.7}, "ground_state": {"method": "r²SCAN+rVV10", "program": "dft", "energy_above_hull_meV_per_atom": 67, "magnetic_order": "none"}, "notes_on_the_results": {"notes": ["Every transition is moved up by 0.70 eV, which makes the least direct gap 2.29 eV, as in HSE06. The band gap in HSE06 is 2.15 eV, and without phonons nothing is absorbed between the two.", "The transition across r²SCAN+rVV10's least direct gap, at Γ, is weak: its Kane energy 2|p|²/m is 0.03 eV, as a mean over polarisations. The first transition at that point whose mean Kane energy is 1 eV or more lies 2.06 eV higher.", "Some polarisation reaches 1 per μm at 2.40 eV, and at 2.50 eV all of them do, a spread of 0.11 eV. The first polarisation lies along a and the last along b, 90° apart.", "Up to 9 eV, the mean ε₂, smoothed by 0.1 eV, has peaks of 6.4 at 3.0 eV and 7.9 at 4.5 eV.", "The mean index rises by 0.8501 from 656 to 486 nm, for an Abbe number of 2.3, which doesn't count, since the crystal absorbs at or near those wavelengths.", "Sunlight (AM1.5G) offers 11.6 mA/cm² above the band gap of 2.15 eV, of which a film 500 nm thick on a mirror, with no reflection at its front, absorbs 7.5 by direct transitions. With only the radiative loss of a perfect absorber with that gap, a film's efficiency would be 12.7%."]}, "run_times": {"this_property": ["HSE06 single point with band energies (11 atoms, 45 k-points, bands at 7 k-points): 44 s on 16 vCPUs (Intel Xeon).", "r²SCAN+rVV10 single point with independent-particle optics (11 atoms, 75 k-points, 111 bands, k·p interpolation between the k-points): 1.8 min on 4 vCPUs (Intel Xeon).", "r²SCAN+rVV10 single point with independent-particle optics (11 atoms, 75 k-points, 1 k-point for the optics, 35 empty bands): 1.7 min on 4 vCPUs (Intel Xeon).", "Together these used 26 vCPU-minutes."]}}